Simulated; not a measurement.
{"formula": "SrGaNbO5", "space_group": "C2/c", "property": "electric field gradients and quadrupole couplings", "method": {"name": "r²SCAN", "program": "dft", "known_error": "In our tests on 74 crystals, 83 quadrupole couplings of various elements lay typically 10% from the measured ones, and within 25% four times in five, though small ones can be far off."}, "notes": ["The gradients are for atoms at rest. Vzz is the tensor's principal value of largest size. A coupling is the size of eQVzz/h, for the isotope's tabulated quadrupole moment Q (Stone, IAEA, INDC(NDS)-0833, 2021). A site's number counts its element's sites in the structure's order.", "The remaining notes are on the crystal's structure and ground state.", "In a wide-gap oxide of Ti, V, Nb, Ta, Mo or W, the gap in r²SCAN is typically 0 to 15% below the measured edge of absorption, by our tests."], "values": {"sites": {"Sr": {"Vzz_1e21_V_per_m2": 10.9, "asymmetry": 0.09, "isotope": "87Sr", "quadrupole_coupling_size_MHz": 80.4, "highest_NQR_line_MHz": 13.4}, "Ga": {"Vzz_1e21_V_per_m2": 2.39, "asymmetry": 0.4, "Vzz_axis": "at 46° to its shortest bond (to O)", "isotope": "69Ga", "quadrupole_coupling_size_MHz": 9.87, "highest_NQR_line_MHz": 5.07}, "Nb": {"Vzz_1e21_V_per_m2": 4.99, "asymmetry": 0.57, "isotope": "93Nb", "quadrupole_coupling_size_MHz": 38.6, "highest_NQR_line_MHz": 6.27}, "O1": {"Vzz_1e21_V_per_m2": -1.29, "asymmetry": 0.26, "isotope": "17O", "quadrupole_coupling_size_MHz": 0.8, "highest_NQR_line_MHz": 0.237}, "O2": {"Vzz_1e21_V_per_m2": 5.74, "asymmetry": 0.1, "isotope": "17O", "quadrupole_coupling_size_MHz": 3.55, "highest_NQR_line_MHz": 1.06}, "O3": {"Vzz_1e21_V_per_m2": 5.37, "asymmetry": 0.05, "isotope": "17O", "quadrupole_coupling_size_MHz": 3.33, "highest_NQR_line_MHz": 0.997}}}, "structure": {"cell": {"a": 6.91, "b": 9.245, "c": 7.484, "beta": 113.98}, "sites": [["Sr", "4e", 0, 0.3299, 0.25], ["Ga", "4e", 0, 0.6865, 0.25], ["Nb", "4a", 0, 0, 0], ["O", "4e", 0, 0.0617, 0.25], ["O", "8f", 0.0965, 0.2013, 0.6], ["O", "8f", 0.2003, 0.4401, 0.913]], "relaxed_in": "r²SCAN", "starting_structure": "a calculated one from the Alexandria database"}, "ground_state": {"method": "r²SCAN", "program": "dft", "energy_above_hull_meV_per_atom": 9, "magnetic_order": "none"}, "notes_on_the_results": {"notes": ["By Löwdin's projections, Ga's p orbital along the axis of Vzz holds 0.42 electrons, and the two across it 0.44 each on average. These counts move charge from anions to cations, so they compare only between sites with like neighbours, and to about 0.03 electron. In our tests an imbalance of under 0.2 electron followed the gradient poorly."]}, "run_times": {"this_property": ["r²SCAN single point with electric field gradients (16 atoms, 175 k-points): 7 s on 16 vCPUs (AMD EPYC).", "r²SCAN single point (16 atoms, 175 k-points): 9 s on 16 vCPUs (AMD EPYC).", "Together these used 4.3 vCPU-minutes."]}}